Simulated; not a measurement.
{"formula": "Y2S3", "space_group": "Ia-3", "property": "orbital make-up of the electronic states", "method": {"name": "r²SCAN+rVV10, with Löwdin's projections of the states", "program": "our DFT code", "known_error": "In our tests on 61 crystals, our DFT code and VASP agreed within 0.05 eV on a centre and 1 point on a share nine times in ten, but another choice of orbitals often changes a share by 10 to 60% of itself, and typically moves a centre by 0.1 eV, or by 0.3 for an early metal's d and 0.7 for a metal's p."}, "notes": ["Our DFT code projects the states on free atoms' orbitals, made orthogonal by Löwdin's method, and our own script averages over energy, so counts and shares are approximate.", "A shell's centre is the mean energy of the middle 80% of its filled states, over all its element's atoms, and its marks are the means around their 10% and 90% points. Its count includes its share of the bonds, so a formally empty shell has one too.", "Energies are from the valence-band top, and states are counted down to −17 eV. A shell may have gaps between its marks, so its centre is a mean and needn't be a level. Weight in a distant band can pull a mark far out, and the centre too.", "The shares of the highest filled and the lowest empty state are means over any states that are degenerate with them. Those within 0.3 eV can differ, since a flatter band nearby can outweigh that state.", "The rest of the states lies in shells that aren't named, such as most elements' outer s, or in no orbital, as between the atoms. Most metals' empty p shells aren't projected on, so their neighbours' counts and shares take in part of that weight.", "The d shell of Y is wide enough to take in part of the neighbours' states, so its weight in the filled states can be too high.", "The remaining notes are on the crystal's structure and ground state.", "The gap in r²SCAN+rVV10 is typically 20 to 30% too narrow, by our tests."], "caution": "The crystal's structure or ground state is in some doubt; see the notes after the results.", "values": {"filled_shells": {"Y 4d": {"electrons_per_atom": 1.7, "centre_eV": null, "lower_mark_eV": null, "upper_mark_eV": -0.9}, "S 3p": {"electrons_per_atom": 4.8, "centre_eV": -1.72, "lower_mark_eV": -3.0, "upper_mark_eV": -0.5}}, "shares_within_0.3_eV_of_the_valence_band_top_percent": {"S 3p": 91, "Y 4d": 6, "the rest": 3}, "shares_within_0.3_eV_of_the_conduction_band_bottom_percent": {"Y 4d": 88, "S 3p": 6, "the rest": 6}, "shares_of_the_highest_filled_state_percent": {"S 3p": 95, "Y 4d": 3, "the rest": 2}, "shares_of_the_lowest_empty_state_percent": {"Y 4d": 91, "S 3p": 4, "the rest": 5}}, "structure": {"cell": {"a": 12.659}, "sites": [["Y", "8a", 0, 0, 0], ["Y", "24d", 0.2975, 0, 0.25], ["S", "48e", 0.0895, 0.1435, 0.6332]], "relaxed_in": "r²SCAN+rVV10", "starting_structure": "a guess, made by putting other elements into another crystal's structure, and relaxing or resizing it with learned potentials"}, "ground_state": {"method": "r²SCAN+rVV10", "program": "our DFT code", "energy_above_hull_meV_per_atom": 13, "magnetic_order": "none"}, "notes_on_the_results": {"notes": ["Part of Y 4d lies far down, among the s bands, which pull its lower mark down to −11.3 eV, and can pull its centre too, which comes out at −3.04 eV, so neither is given as a value.", "The remaining notes are on the crystal's structure and ground state.", "The crystal lies 13 meV per atom above another structure of this formula, one from the Materials Project in space group Pnma."]}, "run_times": {"this_property": ["Our DFT code, r²SCAN+rVV10 single point with density of states (40 atoms, 3×3×3 k-mesh, 7×7×7 k-mesh for the density of states): 98 s on 16 vCPUs (Intel Xeon)."]}}